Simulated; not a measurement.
{"film": "amorphous In–Ga oxide (In:Ga = 2:1)", "defect": "an oxygen vacancy", "series": "Oxygen vacancies in amorphous In–Ga oxide (In:Ga = 2:1), from site to site", "method": "Plane-wave PAW DFT in our DFT code, at the one k-point (¼, ¼, ¼) and at the film's own fixed lattice. r²SCAN found the structures, with the middle of a smooth cutoff at 330 eV in the searches and then at 540 eV. HSE06, DD-PBE0 and HISS are single points at those structures, at 510 eV. DD-PBE0 has 1/ε∞ = 0.259 of exact exchange, by the film's calculated ε∞, and HISS is a double range-separated hybrid. An even number of electrons was relaxed without spin, and then tested for a lower magnetic state in r²SCAN, but in the hybrids only at saddles with a narrow gap. \"HSE06, relaxed\" is no single point, but has each structure converged again in HSE06. At each charge DFT relaxed starting structures about the site, and for a full shell that stayed there a learned potential proposed more. The lowest form at the site was taken, which needn't be the lowest in the cell. Where hops were searched, it then settled, step by step, into any lower minimum that it reaches with its electrons kept, either over less than 0.2 eV or, if that minimum is no hop away, by a way no higher than its lowest hop. Values are for the settled form unless they say otherwise. A vacancy lies at that O site of the perfect film which is left over when all O are matched to those by the least movement, so it can move while trapped electrons stay on some of the same metals. An ionised one often settles at another site, and its main level then includes that move. Annealing, which wasn't done, would let an ionised one find lower sites and the glass close up further about it, and so raise its levels. A formation energy has the Fermi level at the conduction edge, counts O from ½O₂ and H from ½H₂ at rest, and has Kumagai and Oba's correction for a charge's images. A level (q/q′) is the Fermi level at which those charges tie. Levels are counted from the same method's conduction edge in the perfect cell, with its atoms at rest, so a negative one is in the gap and a positive one in the band. That edge is at Γ, from a 2×2×2 mesh. Electrons that spread over more than a quarter of the atoms are the band's, and give no value. Atoms' shares and charges, lengths and harmonic wavenumbers are r²SCAN's. A free energy adds the ideal gas and three modes for each atom that comes or goes, and no other change in the film's vibrations or edges. To see whether the glass itself had relaxed, each full shell's form was undone, with any missing O put back in the best of up to 25 holes. A form one hop away wasn't, and may include such a gain. It's the end of one of the lowest few hops, and others may end lower. In, Ga and Zn count as bonded to O within 2.65, 2.35 and 2.5 Å, and to H within 2.45, 2.2 and 2.25. A bond to O is broken or made if it passes that by 0.15 Å on both sides. Coordinates are in Å from the O, the vacant site, the H or the middle of two H.", "film's_making": "The film is modelled by 8 cubic, periodic and stoichiometric cells of 180 atoms, with no surface and no hydrogen of their own. A learned potential cooled each from a melt, at 10 K/ps from 1,900 to 700 K, at no pressure. r²SCAN relaxed the cells to zero pressure, though a cube keeps a shear stress of about 1 GPa, and aged them: it put a vacancy (neutral, and +2) or a proton at each O, or a hydride beside each metal atom, relaxed, undid that and relaxed again, and kept any form that was over 0.04 eV lower with no O–O or metal–metal bond. A wider search can still find lower ones. A sputtered or ALD film isn't made so, and its structure may differ.", "known_errors": "At 34 sites r²SCAN's search was repeated with twice the effort and another seed. Of their 60 forms, 49 kept their energy within 0.05 eV. Seven came out lower, by up to 0.4 eV (about 30% of r²SCAN's gap), and four higher, by up to 0.75. Forms in five compositions were relaxed again in cells eight times as large, in r²SCAN at the lower cutoff and with no new search. Some bare vacancies then gave their electrons to the band, and fell by 0.4 to 1.5 eV (30% of r²SCAN's gap or more), so the small cell can hold forms that a film wouldn't. They were all three neutral ones whose filled level lay within 0.3 eV of the conduction edge, three of 13 from there to 0.7, and seven of nine at +1 within 0.6, but none of 13 deeper forms. With electrons kept at the defect, 39 levels moved by 0.05 eV (root mean square; 4% of that gap), and 81 formation energies by 0.06, but 20 others, in which more than five atoms move over 0.5 Å, by 0.18 (15%). At the same structures, 16 r²SCAN levels differed in VASP by 0.04 eV, and 40 formation energies by 0.07 (root mean squares; 3 and 5% of the gap). From each method's conduction edge, 29 levels lay on average 0.57 eV higher in r²SCAN than in the RPA with G₀W₀'s edge, and 0.40 higher in HSE06 (19 and 14% of G₀W₀'s gap). DD-PBE0's and HISS's differed from the RPA's by 2 and 5% of it (root mean squares), though their gaps are 17% wider. Where the ionised vacancy barely stays at its site, how far it settles depends on the search. ", "lab_check": "We found no measured thermodynamic level or formation energy of this defect in an amorphous film, so those and their trends with composition are unchecked. In crystalline ZnO, each method makes the vacancy deep, with no stable +1 charge, as is observed. Its filled level's depth there was 32% (1.0 eV) less than its absorption peak's energy in HSE06, which misses our bar of 0.8 eV, and 9 to 11% less in DD-PBE0 and HISS. With no bar set, 53 neutral vacancies' filled levels in amorphous InGaZnO₄ were compared with the mean optical depths of states in two sorts of transistor, which were put down to vacancies only by comparison with DFT. On average HSE06's were 17 and 31% too shallow, DD-PBE0's 36 and 13% too deep, and HISS's within 15%. HSE06's gap of amorphous InGaZnO₄ is 21% under measured ones, and DD-PBE0's and HISS's are 8 to 9% over.", "cell": {"atoms": "In48 Ga24 O108", "side_Å": 13.25, "film's_density_g/cm³": 6.44}, "site": "cell 1, site 134 (In3Ga), an O that was chosen at random, apart from its cell's others", "that_O_in_the_perfect_film": {"its_metals_(and_how_many_O_each_has)": "Ga at 1.90 Å (5 O), In at 2.14 Å (6 O), In at 2.20 Å (6 O), In at 2.43 Å (6 O)", "Bader_charge_e": -1.32, "electron's_potential_energy_over_the_mean_at_O_eV": 0.1, "atoms_within_3.5_Å_xyz": "O 0.00 0.00 0.00; Ga -0.86 0.97 1.39; In -1.69 -0.66 -1.14; In 1.37 0.29 -1.69; In 1.72 -0.74 1.54; O 1.05 1.26 2.03; O -2.61 0.07 0.67; O 0.22 -1.48 -2.29; O 2.70 -0.54 -0.30; O -0.89 2.75 0.72; O -1.80 -2.42 0.15; O -2.01 1.34 -1.96; O 1.82 2.38 -1.24; O 0.38 -1.17 3.10; In 2.12 2.48 0.80; Ga -1.70 2.83 -0.92"}, "cell's_gap_eV": {"r²SCAN": 1.44, "HSE06": 2.44, "DD-PBE0": 3.22, "HISS": 3.4, "HSE06, relaxed": 2.55}, "calculated_static_permittivity_in_the_correction": 14.8, "charges": [{"charge": "+2", "starting_structures": "21, of which 21 went to another place or bonding", "has_settled_at_another_O_site": {"its_metals_(and_how_many_O_each_has)": "Ga at 1.84 Å (4 O), In at 2.18 Å (6 O), In at 2.28 Å (6 O)", "Bader_charge_e": -1.31, "electron's_potential_energy_over_the_mean_at_O_eV": 0.41}, "from_the_chosen_site_Å": 3.11, "film's_change": {"furthest_move": "O by 1.64 Å", "move_over_0.5_Å": "6 O", "bonds_broken": "3 In–O", "bonds_made": "2 In–O and 1 Ga–O"}, "atoms_within_3.5_Å_xyz": "O 1.35 -0.41 0.88; Ga 0.65 1.31 1.00; O -1.01 1.95 0.57; In 0.36 -2.27 0.89; In 0.72 1.03 -2.27; O 1.44 2.17 -0.48; O -0.29 -0.72 -2.77; O -0.53 -1.15 2.60; In -2.55 1.25 -0.70; O -0.45 -2.76 -0.89; O 2.34 -0.36 -1.76; O -2.89 -0.24 0.74; O -1.13 2.21 -2.19; O 1.09 1.53 2.78; In 1.22 -2.24 -2.23; In 3.33 -0.96 0.14", "formation_energy_eV": {"r²SCAN": 1.79, "HSE06": 1.78, "DD-PBE0": 2.48, "HISS": 2.75, "HSE06, relaxed": 1.92}, "of_which_the_images'_correction_in_r²SCAN_eV": 0.3}, {"charge": "+1", "starting_structures": "1, of which 1 gave electrons to the conduction band", "no_form": "r²SCAN found none here, and the hybrids weren't tried."}, {"charge": "0", "starting_structures": "59, of which 50 gave electrons to the conduction band and 9 went to another place or bonding", "no_form": "r²SCAN found none here, and the hybrids weren't tried."}], "level_(+2/0)_from_the_conduction_edge_eV": "None was found: in r²SCAN no starting structure held further electrons at the defect while that stayed at its site, so there it's a shallow donor.", "notes": ["At charge +2, the film doesn't go back once the defect is undone, but in r²SCAN stays 0.12 eV over where it began."], "note_on_the_runs": "A run of rough relaxations has up to four, with the time of all and the steps of the longest.", "run_times": ["rough r²SCAN relaxations of a search, in our DFT code, 20 runs (179 to 180 atoms): 65 to 833 s each on 8 vCPUs (AMD EPYC, Intel Xeon).", "rough r²SCAN relaxations of a search, in our DFT code, 10 runs (179 atoms): 410 to 1,603 s each on 4 vCPUs (AMD EPYC, Intel Xeon).", "r²SCAN relaxation and single point, in our DFT code, 2 runs (179 to 180 atoms): 241 to 258 s each on 8 vCPUs (AMD EPYC).", "single points in HSE06, DD-PBE0, HISS, with the search for lower states, in our DFT code, 2 runs (179 to 180 atoms): 48 s each on one H200.", "HSE06 relaxation and single point, in our DFT code, 2 runs (179 to 180 atoms): 20 to 24 s each on one H200.", "the molecule O₂ in each method, in our DFT code (2 atoms): 82 s on one H200.", "r²SCAN force constants by finite differences, in our DFT code (180 atoms): 180 s on 8 vCPUs (AMD EPYC).", "rough r²SCAN relaxations of a search, in our DFT code (180 atoms): 18 s on one H200.", "r²SCAN relaxation and single point, in our DFT code (180 atoms): 16 s on one H200.", "single points in r²SCAN, HSE06, DD-PBE0, HISS, with the search for lower states, in our DFT code (180 atoms): 141 s on one H200.", "single points in HSE06, with the search for lower states, in our DFT code (180 atoms): 38 s on one H200."]}